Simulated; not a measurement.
{"formula": "Ta5Nb", "space_group": "Cmmm", "property": "plasma frequency and Fermi velocity", "method": {"name": "r²SCAN", "program": "The DFT code and BoltzTraP2 26.3.1", "known_error": "In our tests on 28 metals, its plasma frequencies missed the measured ones by 13% in the median and were mostly too high, most of all in the magnets Fe and FeSn, at 1.7 and 2.6 times the measured."}, "notes": ["BoltzTraP2 interpolated the bands from 6006 irreducible k-points. The sums over the Fermi surface are at 300 K, without spin–orbit coupling. The plasma frequency is Drude's, unscreened. All electrons are taken to have one mean free path λ, which isn't calculated. Correlations that make electrons heavier are left out."], "structure": {"cell": {"a": 3.298, "b": 14.039, "c": 4.677}, "sites": [["Ta", "2a", 0, 0, 0], ["Ta", "4i", 0, 0.3327, 0], ["Ta", "4j", 0, 0.1663, 0.5], ["Nb", "2c", 0.5, 0, 0.5]], "relaxed_in": "r²SCAN", "starting_structure": "a calculated one from the Alexandria database"}, "values": {"plasma_frequency_eV": 7.97, "rms_fermi_velocity_1e5_m_per_s": 5.92, "resistivity_times_mean_free_path_1e-16_ohm_m2": 4.86, "lowest_plasma_frequency_eV": 7.59, "highest_plasma_frequency_eV": 8.66, "resistivity_times_mean_free_path_along_best_axis_1e-16_ohm_m2": 4.05, "resistivity_times_mean_free_path_along_worst_axis_1e-16_ohm_m2": 5.42}, "ground_state": {"method": "r²SCAN", "program": "dft", "energy_above_hull_meV_per_atom": 9, "magnetic_order": "none"}, "notes_on_the_results": {"notes": ["The plasma frequency is 8.66 eV along a, 7.63 along b and 7.59 along c, with a root mean square of 7.97. On their own k-mesh, these sums have 1.25 states per eV and atom at the Fermi level.", "The resistivity times λ is 4.05 × 10⁻¹⁶ Ω m² along a, 5.39 along c and 5.42 along b, with a harmonic mean of 4.86."]}, "run_times": {"this_property": ["r²SCAN single point with band energies (6 atoms, 450 k-points, bands at 144 k-points): 15 s on 4 vCPUs (AMD EPYC).", "r²SCAN single point with band energies, 11 runs (6 atoms, 450 k-points): from 7 s to 26 s (both of those: bands at 320 k-points) on 16 vCPUs, summing to 2.4 min.", "BoltzTraP2, band interpolation and Boltzmann transport, 4 runs (6 atoms, 10 bands): from 11 s (144 irreducible k-points) to 37 s (2,100 irreducible k-points) on 4 vCPUs (AMD EPYC), summing to 74 s.", "BoltzTraP2, band interpolation and Boltzmann transport (6 atoms, 10 bands, 6,006 irreducible k-points): 2.0 min on 32 vCPUs (AMD EPYC).", "Together these used 1.8 vCPU-hours."]}}